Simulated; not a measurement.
{"formula": "BP", "space_group": "F-43m", "property": "a dopant's or impurity's charge states, levels and formation energy", "of": {"defect": "Cr on B's site"}, "series": ["Guests on B's site in BP (F-43m)", "Cr on B's site in different crystals"], "results": {"r²SCAN": {"method": {"name": "r²SCAN supercell at one k-point, searched from several starting structures in PBEsol, corrected for its size, and set against HSE06's band edges, with the energies of the states that are stable or nearly so from a larger supercell of 128 atoms at four k-points", "program": "VASP 6.6.1 for the supercells and the alignment of the band edges, and our DFT code for the host's permittivities, gap in HSE06 and competing phases, with our own scripts for the search, the relaxations and the size correction", "known_error": "As it's run here, against 45 measured levels of 3d metals on a site (19 in Si or Ge), this method was 0.21 eV off on average, or 17% of the gap (101% at worst), and mostly too high, where guessing mid-gap is 24% off. Any that it didn't find in the gap (8) count as at its edge. That missed our pass mark, since it often mistook the change from one guest to another. As it's run here, 30 levels of 3d metals were 0.19 eV from measured ones on average, or 22% of their mean depth, and mostly too high. Any that it didn't find in the gap (1) count as at its edge. The tests of the method as it's run here weren't blind: the calculation, and our rules for which values count, were refined after results on those cases had been seen, though nothing was fitted to them. With earlier builds and no larger supercell, a blind test passed our mark on 28 levels of Ti to Cu, nearly all in tetrahedral semiconductors, whose depths were 0.18 eV from measured ones on average (21% of the mean depth), though both in gaps of over 3.5 eV were 0.8 eV too high. Formation energies were checked only for 8 interstitial 3d metals in Si, and were 0.43 eV (16%) from measured ones on average, and mostly too low.", "formation_energies": "They are VASP's, all lowered by 0.04 eV, which is our DFT code's difference from it on single points at a charge of +1, each with its own elements. That is because VASP's PAW files here are lighter."}, "values": {"host_band_gap_in_HSE06_eV": 1.96, "stable_charges": [1, 0, -1], "transition_levels": [{"charges": "+1/0", "above_valence_band_eV": 1.03, "below_conduction_band_eV": 0.93}, {"charges": "0/-1", "above_valence_band_eV": 1.75, "below_conduction_band_eV": 0.21}], "formation_energy_with_fermi_level_at_valence_band_top_eV": {"+1": 2.97, "0": 3.99, "-1": 5.74, "-2": 8.4}, "formation_energy_with_fermi_level_in_mid_gap_eV": 3.95, "growth_for_these_energies": {"favours_the_defect": "most", "chemical_potentials_from_elements_at_0_K_eV": {"Cr": -0.51, "B": -0.33}, "in_equilibrium_with": ["solid CrP from the Materials Project"]}, "unpaired_electrons": {"+1": 2, "0": 3, "-1": null}, "capture_of_a_carrier": {"check_of_the_relaxation_energy": {"method": "r²SCAN in VASP, on its own structures, corrected for each cell's size", "in_the_first_supercell_at_one_k_point_eV": 0.31, "in_128_atoms_with_four_k_points_eV": 0.18, "note": "If the defect's level is nearly degenerate, those four can hide a real Jahn–Teller distortion, and that cell's value may itself be too low."}, "doubt": "In r²SCAN a larger supercell with four k-points makes the relaxation energy 42% lower. If the defect's level is nearly degenerate, those four can hide a real Jahn–Teller distortion, and that cell's value may itself be too low. Neither cell's value is known to be right. This capture's own is the first cell's, so it and the distance, Huang–Rhys factor, barrier and emission that go with it can't be trusted. The zero-phonon line doesn't depend on it.", "charge_before": 0, "captures": "hole", "zero_phonon_line_eV": 1.03, "relaxation_energy_eV": 0.31, "mean_phonon_energy_meV": 35, "huang_rhys_factor": null, "classical_barrier_to_nonradiative_capture_eV": null, "emission_peak_if_radiative_eV": null, "emission_width_at_300_K_eV": null}, "further_charges_may_be_stable": true}, "bader_charges": {"method": "Bader's partition of r²SCAN's density in our DFT code, on VASP's structures and spins, in units of e. They are usually much smaller than formal charges.", "by_the_cell's_charge": {"+1": {"guest": 0.95, "atom_that_it_replaces": 0.67, "nearest_neighbours": [{"element": "P", "count": 4, "mean_charge": -0.81, "in_the_perfect_crystal": -0.67}]}, "0": {"guest": 0.92, "atom_that_it_replaces": 0.67, "nearest_neighbours": [{"element": "P", "count": 4, "mean_charge": -0.82, "in_the_perfect_crystal": -0.67}]}, "−1": {"guest": 0.69, "atom_that_it_replaces": 0.67, "nearest_neighbours": [{"element": "P", "count": 4, "mean_charge": -0.63, "in_the_perfect_crystal": -0.67}]}}}, "second_code": {"method": "Our DFT code repeated the stable states in r²SCAN as single points on VASP's structures and spins, with its own PAW files and its own energies of the elements. It then searched each for a lower electronic state, with the spin free and the atoms held. The structures, the band edges, any change in a larger supercell and any hydrogen-like estimate are taken from the first calculation, so those aren't checked.", "levels_above_valence_band": {"(+1/0)": {"VASP_eV": 1.03, "dft_eV": 1.03, "difference_as_percent_of_the_gap": 0.0}, "(0/−1)": {"VASP_eV": 1.75, "dft_eV": 1.74, "difference_as_percent_of_the_gap": -0.4}}, "formation_energy_from_the_elements_in_mid_gap": {"VASP_eV": 3.8, "dft_eV": 3.76, "difference_as_percent": -1.1}, "search_by_charge": {"+1": "It found no state more than 0.05 eV lower.", "0": "It found no state more than 0.05 eV lower.", "−1": "It found no state more than 0.05 eV lower."}}}, "HSE06": {"method": {"name": "HSE06 supercell at one k-point, with the atoms relaxed from where r²SCAN left them after a search in PBEsol, and corrected for its size, with r²SCAN's changes of energy in a larger supercell of 128 atoms at four k-points", "program": "Our DFT code, after the semilocal runs in VASP 6.6.1, with our own scripts for the search, the relaxations and the size correction", "known_error": "As it's run here, against 45 measured levels of 3d metals on a site (19 in Si or Ge), this method was 0.18 eV off on average, or 16% of the gap (101% at worst), where guessing mid-gap is 24% off. Any that it didn't find in the gap (7) count as at its edge. That missed our pass mark, since it often mistook the change from one guest to another. As it's run here, 30 levels of 3d metals were 0.18 eV from measured ones on average, or 21% of their mean depth. Any that it didn't find in the gap (5) count as at its edge. The tests of the method as it's run here weren't blind: the calculation, and our rules for which values count, were refined after results on those cases had been seen, though nothing was fitted to them."}, "values": {"host_band_gap_eV": 1.96, "stable_charges": [1, 0, -1], "transition_levels": [{"charges": "+1/0", "above_valence_band_eV": 0.76, "below_conduction_band_eV": 1.2}, {"charges": "0/-1", "above_valence_band_eV": 1.7, "below_conduction_band_eV": 0.27}], "capture_of_a_carrier": {"doubt": "In r²SCAN a larger supercell with four k-points makes the relaxation energy 59% lower. If the defect's level is nearly degenerate, those four can hide a real Jahn–Teller distortion, and that cell's value may itself be too low. Neither cell's value is known to be right. This capture's own is the first cell's, so it and the distance, Huang–Rhys factor, barrier and emission that go with it can't be trusted. The zero-phonon line doesn't depend on it.", "charge_before": 1, "captures": "electron", "zero_phonon_line_eV": 1.2, "relaxation_energy_eV": 0.28, "mean_phonon_energy_meV": 39, "huang_rhys_factor": null, "classical_barrier_to_nonradiative_capture_eV": null, "emission_peak_if_radiative_eV": null, "emission_width_at_300_K_eV": null}}}, "DD-RSH-CAM": {"method": {"name": "DD-RSH-CAM supercell at one k-point, with the atoms relaxed from where r²SCAN left them after a search in PBEsol, and corrected for its size, with r²SCAN's changes of energy in a larger supercell of 128 atoms at four k-points", "program": "Our DFT code, after the semilocal runs in VASP 6.6.1, with our own scripts for the search, the relaxations and the size correction", "known_error": "As it's run here, against 42 measured levels of 3d metals on a site (19 in Si or Ge), this method was 0.23 eV off on average, or 19% of the gap (89% at worst), where guessing mid-gap is 24% off. Any that it didn't find in the gap (7) count as at its edge. That missed our pass mark, since it often mistook the change from one guest to another. It gave no value for 3 more. As it's run here, 27 levels of 3d metals were 0.44 eV from measured ones on average, or 51% of their mean depth. We count that as a miss. Any that it didn't find in the gap (7) count as at its edge. It gave no value for 3 more, which may be the harder ones. The tests of the method as it's run here weren't blind: the calculation, and our rules for which values count, were refined after results on those cases had been seen, though nothing was fitted to them."}, "values": {"host_band_gap_eV": 1.95, "stable_charges": [1, 0, -1], "transition_levels": [{"charges": "+1/0", "above_valence_band_eV": 0.69, "below_conduction_band_eV": 1.26}, {"charges": "0/-1", "above_valence_band_eV": 1.62, "below_conduction_band_eV": 0.33}], "capture_of_a_carrier": {"doubt": "In r²SCAN a larger supercell with four k-points makes the relaxation energy 59% lower. If the defect's level is nearly degenerate, those four can hide a real Jahn–Teller distortion, and that cell's value may itself be too low. Neither cell's value is known to be right. This capture's own is the first cell's, so it and the distance, Huang–Rhys factor, barrier and emission that go with it can't be trusted. The zero-phonon line doesn't depend on it.", "charge_before": 1, "captures": "electron", "zero_phonon_line_eV": 1.26, "relaxation_energy_eV": 0.28, "mean_phonon_energy_meV": 36, "huang_rhys_factor": null, "classical_barrier_to_nonradiative_capture_eV": null, "emission_peak_if_radiative_eV": null, "emission_width_at_300_K_eV": null}}}}, "formation_energy_from_the_elements_in_mid_gap": {"about": "The guest comes from its element at 0 K, and any atom that it replaces returns to its own, so no compound limits their chemical potentials. The Fermi level is in the middle of HSE06's gap, and each method has its own lowest charge there. The elements have r²SCAN's structures and magnetic orders in each method, but for weak moments and moves worth under 0.05 eV, and any change that r²SCAN found in a larger supercell is added in each, unless the notes on HSE06 say otherwise. Unless it's noted otherwise, the r²SCAN and rev-vdW-DF2 values are VASP's, shifted by our DFT code's difference from it on single points in r²SCAN. The HSE06 value comes from the same code and supercells as its levels, with no dispersion forces. The rev-vdW-DF2 value comes from single points in VASP on r²SCAN's structures and spins, at each charge within 0.5 eV of the lowest in r²SCAN. HSE06's and rev-vdW-DF2's formation energies haven't been checked against measurements. The charge in mid-gap is +1 in r²SCAN, 0 in HSE06, +1 in rev-vdW-DF2. HSE06's value rests on elemental Cr, and a hybrid is poorly suited to a magnetic metal.", "r²SCAN": {"program": "VASP, shifted towards our DFT code", "charge": 1, "energy_eV": 3.76}, "HSE06": {"program": "our DFT code", "charge": 0, "energy_eV": 3.89, "by_charge_with_fermi_level_at_valence_band_top_eV": {"+1": 3.12, "0": 3.89, "−1": 5.58}}, "rev-vdW-DF2": {"program": "VASP, shifted towards our DFT code", "charge": 1, "energy_eV": 3.9}, "agreement": {"on_the_sign": "they agree", "spread_eV": 0.14, "spread_as_percent_of_the_mean_size": 4}}, "explaining_quantities": {"about": "These are for the first supercell, and the charges that came out stable, except those whose energy is only an estimate. Each functional relaxes from the last one's structure, and stops once it's predicted to gain under 8 meV more (16 in r²SCAN, after its first step), so distances may be a few hundredths of an Å off its own minimum, or still the last one's. One k-point can split bonds that should be equal, by as much as 6% for a soft centre in a narrow gap, and so a splitting of that size doesn't show a real distortion. A guest's move off its site may be false too. Orbitals are Kohn–Sham ones at the supercell's one k-point, which misses the band edges, and count from that functional's own valence-band top with no correction for the cell's charge, so they aren't transition levels. The nearest atoms needn't all be bonded.", "host_band_edges_on_r²SCAN's_structure_with_the_mean_potentials_aligned": {"r²SCAN": {"valence_band_top_eV": 0.0, "conduction_band_bottom_eV": 1.44}, "HSE06": {"valence_band_top_eV": -0.38, "conduction_band_bottom_eV": 1.58}}, "host_static_permittivity_in_r²SCAN_principal_values": [8.8, 8.8, 8.8], "r²SCAN": {"moments_and_shares": "within VASP's atomic spheres", "nearest_atoms_of_the_replaced_atom_Å": {"P": [1.96, 1.96, 1.97, 1.97]}, "by_charge": {"+1": {"no_atom_moved_in_this_functional": true, "nearest_atoms_Å": {"P": [2.16, 2.16, 2.22, 2.22]}, "largest_move_of_a_host_atom_Å": 0.3, "the_cell's_moment_μB": 2, "moment_on_the_guest_μB": 1.97, "highest_filled_orbital": {"eV": -0.39, "percent_on_the_guest": 14}, "lowest_empty_orbital": {"eV": 1.12, "percent_on_the_guest": 61}}, "0": {"no_atom_moved_in_this_functional": true, "nearest_atoms_Å": {"P": [2.18, 2.18, 2.19, 2.19]}, "guest_off_its_site_Å": 0.12, "largest_move_of_a_host_atom_Å": 0.28, "the_cell's_moment_μB": 3, "moment_on_the_guest_μB": 2.32, "highest_filled_orbital": {"eV": 0.58, "percent_on_the_guest": 52}, "lowest_empty_orbital": {"eV": 1.45, "percent_on_the_guest": 53}}, "-1": {"is_settled": false, "nearest_atoms_Å": {"P": [2.09, 2.09, 2.12, 2.12]}, "guest_off_its_site_Å": 0.01, "largest_move_of_a_host_atom_Å": 0.15, "the_cell's_moment_μB": 0, "highest_filled_orbital": {"eV": 0.9, "percent_on_the_guest": 81}, "lowest_empty_orbital": {"eV": 1.96, "percent_on_the_guest": 53}}}}, "HSE06": {"moments_and_shares": "Hirshfeld's and Voronoi's, in our DFT code", "nearest_atoms_of_the_replaced_atom_Å": {"P": [1.96, 1.96, 1.97, 1.97]}, "by_charge": {"+1": {"nearest_atoms_Å": {"P": [2.17, 2.17, 2.23, 2.23]}, "largest_move_of_a_host_atom_Å": 0.3, "the_cell's_moment_μB": 2, "moment_on_the_guest_μB": 2.33, "highest_filled_orbital": {"eV": -0.42, "percent_on_the_guest": 9}, "lowest_empty_orbital": {"eV": 1.62, "percent_on_the_guest": 37}}, "0": {"nearest_atoms_Å": {"P": [2.19, 2.19, 2.2, 2.2]}, "guest_off_its_site_Å": 0.13, "largest_move_of_a_host_atom_Å": 0.3, "the_cell's_moment_μB": 3, "moment_on_the_guest_μB": 2.75, "highest_filled_orbital": {"eV": 0.29, "percent_on_the_guest": 30}, "lowest_empty_orbital": {"eV": 2.01, "percent_on_the_guest": 36}}, "-1": {"nearest_atoms_Å": {"P": [2.18, 2.18, 2.19, 2.19]}, "guest_off_its_site_Å": 0.1, "largest_move_of_a_host_atom_Å": 0.28, "the_cell's_moment_μB": 4, "moment_on_the_guest_μB": 3.13, "highest_filled_orbital": {"eV": 1.18, "percent_on_the_guest": 35}, "lowest_empty_orbital": {"eV": 2.54, "percent_on_the_guest": 6}}}}, "DD-RSH-CAM": {"moments_and_shares": "Hirshfeld's and Voronoi's, in our DFT code", "nearest_atoms_of_the_replaced_atom_Å": {"P": [1.96, 1.96, 1.97, 1.97]}, "by_charge": {"+1": {"nearest_atoms_Å": {"P": [2.18, 2.18, 2.24, 2.24]}, "largest_move_of_a_host_atom_Å": 0.33, "the_cell's_moment_μB": 2, "moment_on_the_guest_μB": 2.72, "highest_filled_orbital": {"eV": -0.3, "percent_on_the_guest": 8}, "lowest_empty_orbital": {"eV": 1.66, "percent_on_the_guest": 31}}, "0": {"nearest_atoms_Å": {"P": [2.2, 2.2, 2.21, 2.21]}, "guest_off_its_site_Å": 0.15, "largest_move_of_a_host_atom_Å": 0.32, "the_cell's_moment_μB": 3, "moment_on_the_guest_μB": 2.99, "highest_filled_orbital": {"eV": 0.12, "percent_on_the_guest": 24}, "lowest_empty_orbital": {"eV": 2.05, "percent_on_the_guest": 33}}, "-1": {"nearest_atoms_Å": {"P": [2.2, 2.2, 2.21, 2.21]}, "guest_off_its_site_Å": 0.11, "largest_move_of_a_host_atom_Å": 0.3, "the_cell's_moment_μB": 4, "moment_on_the_guest_μB": 3.33, "highest_filled_orbital": {"eV": 1.0, "percent_on_the_guest": 29}, "lowest_empty_orbital": {"eV": 2.54, "percent_on_the_guest": 4}}}}}, "structure": {"host": {"relaxed_in": "r²SCAN", "relaxed_by": "our DFT code", "cell": {"a": 4.536}, "sites": [["B", "4a", 0, 0, 0], ["P", "4c", 0.25, 0.25, 0.25]], "starting_structure": "a measured one from the Crystallography Open Database"}, "defect_in_r²SCAN": {"supercell_vectors_Å": [[-6.804, 0.0, 6.804], [0.0, 6.804, 6.804], [-6.804, 6.804, 0.0]], "the_16_nearest_atoms_from_the_guest_by_charge_Å": {"+1": [["P", 1.31, 1.31, 1.11], ["P", -1.31, -1.31, 1.11], ["P", -1.21, 1.2, -1.42], ["P", 1.21, -1.2, -1.42], ["B", -2.3, 0.02, 2.12], ["B", -0.02, 2.31, 2.12], ["B", 2.31, -0.02, 2.12], ["B", 0.02, -2.31, 2.12], ["B", -2.28, 2.28, -0.18], ["B", 2.28, -2.28, -0.18], ["B", -2.3, -2.3, -0.22], ["B", 2.3, 2.3, -0.22], ["B", 0.01, 2.28, -2.46], ["B", -0.01, -2.28, -2.46], ["B", -2.28, -0.02, -2.46], ["B", 2.28, 0.02, -2.46]], "0": [["P", 1.31, -1.32, -1.13], ["P", -1.31, 1.31, -1.14], ["P", 1.23, 1.23, 1.33], ["P", -1.23, -1.23, 1.33], ["B", -2.3, 0.0, -2.17], ["B", 2.3, 0.0, -2.17], ["B", -0.01, 2.3, -2.17], ["B", 0.01, -2.3, -2.17], ["B", -2.28, -2.28, 0.1], ["B", 2.28, 2.28, 0.1], ["B", -2.31, 2.32, 0.13], ["B", 2.32, -2.32, 0.13], ["B", -2.28, 0.01, 2.4], ["B", 0.0, 2.28, 2.4], ["B", 2.28, -0.01, 2.4], ["B", 0.01, -2.28, 2.4]], "-1, not settled": [["P", 1.21, 1.21, 1.21], ["P", -1.21, -1.21, 1.21], ["P", 1.22, -1.22, -1.23], ["P", -1.22, 1.22, -1.23], ["B", 2.28, 0.0, 2.28], ["B", 2.28, 2.28, -0.01], ["B", 0.0, 2.29, 2.28], ["B", -2.29, 0.0, 2.28], ["B", 0.0, -2.29, 2.28], ["B", -2.28, -2.28, -0.01], ["B", 2.29, -2.29, -0.03], ["B", 2.29, -0.01, -2.3], ["B", -2.29, 0.01, -2.3], ["B", -2.29, 2.29, -0.03], ["B", 0.01, -2.29, -2.3], ["B", -0.01, 2.29, -2.3]]}}}, "notes": {"on all the methods": ["Charges from +3 to −3 were calculated, in a supercell of 54 atoms whose images lie 9.6 Å apart. There, at one mean-value k-point, away from Γ, VASP relaxed 84 defect structures with PBEsol, and then, with r²SCAN, the best at each charge that the defect held. A relaxation stops, often at its first step in the second functional, once it is predicted to gain under 4 meV more in the first or 8 meV in the second (16 after its first step), and that gain is counted. One that runs out of steps may have up to 50 meV left. The size correction (after Kumagai and Oba) uses a static permittivity of 8.8. Of the structures in PBEsol, 28 began from random distortions, at charges of +1, 0 and −1. Where PBEsol left other forms near the best there, the lowest few were relaxed in r²SCAN too. Last, eleven in PBEsol began from the best structure of a nearby charge. That stage found no clearly lower state that is counted. At the end the best structure was also tried with the net moment that a hybrid had found in a first pass: 4 μB at −1. That one was relaxed in r²SCAN in the first supercell and, if it was sound there, in the larger one, which decides. At −1 it gave no clearly lower state that is counted in r²SCAN.", "Only the nearest neighbours are listed, so longer bonds may be left out.", "Every value leaves out spin–orbit coupling, which in r²SCAN hardly changes the host's gap.", "The host was relaxed with its symmetry kept. On a coarser k-mesh that both codes took, VASP's gap with the supercell's PAW files differs from our DFT code's in HSE06 by −0.009 eV (−0.5%), and in DD-RSH-CAM by +0.012 eV (+0.6%).", "DD-RSH-CAM's share of exact exchange comes from the electronic permittivity in r²SCAN, and wasn't made self-consistent. Fitted to the screening in the random-phase approximation on r²SCAN's bands, its inverse range is 1.42 Å⁻¹.", "The search can still miss a lower structure. In 91 settled defects of a random sample, twelve further random starting structures at each charge that they held lowered the least energy at some Fermi level by over 0.1 eV in 11, in r²SCAN's first supercell. The median of those falls was 0.4 eV (17% of the gap), and the largest 1.9 eV. Counting unstable charges too, 27 of 424 states fell by over 0.1 eV. This record's values include no such further random structures.", "To scale any error here, 0.1 eV is 5.1% of this crystal's gap in HSE06. The tests and other runs of ours that the methods' notes cite mostly used earlier builds of the programs."], "on r²SCAN": ["At a charge of +3 and −1, HSE06's search found another spin lower, by up to 0.71 eV. That may not have been run or counted in r²SCAN, so its energy there may be too high, and a level wrong or missing.", "Aligned by the mean electrostatic potential, HSE06's valence-band top lies 0.38 eV below r²SCAN's, and its conduction-band bottom 0.14 eV above r²SCAN's, whose gap is 1.44 eV with the supercell's settings. Unless it is said below, a deep level stays put while those edges move, so its depth changes by that edge's shift.", "With r²SCAN, VASP also relaxed the states that are stable or nearly so in a larger supercell, of 128 atoms whose images lie 12.8 Å apart, and corrected them likewise. That changed their energies by −0.07 eV at +1, −0.05 eV at 0 and −0.28 eV at −1. In that cell they and the perfect crystal were last relaxed with four k-points in place of one, which by itself changed their energies by up to 0.11 eV. The results include those changes, while the structures and the relaxation that follows a capture are the first cell's. Any other charge takes the change of the nearest one that was repeated. Counting from the valence-band top, the first cell alone gave (+1/0) at 1.00 eV. A still larger cell might move (0/−1) by up to as much again, either way.", "At a charge of +1, with two unpaired electrons and 82% of the atoms' spin on one Cr, it has 4 P at 2.16 to 2.22 Å, where B had 4 P at 1.96 Å. At a charge of 0, with three unpaired electrons and 85% of the atoms' spin on one Cr, it has 4 P at 2.18 Å, where B had 4 P at 1.96 Å. At a charge of −1, it has 4 P at 2.09 to 2.12 Å, where B had 4 P at 1.96 Å.", "At a charge of 0 the defect can capture a hole from the valence-band top, which frees 1.03 eV. The atoms then move, by 2.7 amu^½ Å in mass-weighted distance, and give 0.31 eV to phonons. By the forces that set off that motion, the phonons' mean energy is 35 meV. Any error in HSE06's gap passes into these energies. This isn't the light of a transition within Cr's own d or f shells, which wasn't calculated. In our tests of an earlier version of this method in GaN, emission peaks were 0.15 to 0.9 eV too low, or 4 to 26% of its gap. In r²SCAN a larger supercell with four k-points makes the relaxation energy 42% lower. If the defect's level is nearly degenerate, those four can hide a real Jahn–Teller distortion, and that cell's value may itself be too low. Neither cell's value is known to be right. This capture's own is the first cell's, so it and the distance, Huang–Rhys factor, barrier and emission that go with it can't be trusted. The zero-phonon line doesn't depend on it.", "Where Cr has a partly filled d or f shell, its levels are less sure, since r²SCAN misplaces such a shell. The spin isn't settled, since in the first supercell, with four unpaired electrons the charge of −1 lies only about 0.02 eV higher than with none.", "With the Fermi level at the valence-band top, the formation energy is 11.17 eV at a charge of −3. By these runs that charge is never stable, and in a larger cell the defect may not keep it.", "No formation energy is given at a charge of +3, where the spin that lay lowest in PBEsol had some of its charge in a band, so that the one that was kept may be an excited state.", "The chemical potentials rest on energies at 0 K in r²SCAN, by our DFT code, of the elements, the host and any competing phases, each relaxed within its symmetry and searched for lower magnetic states in small cells. Those phases were picked from lists of known and predicted crystals by earlier calculations and learned potentials' estimates, so one may have been missed. Unmeasured cells that seem to be only the host with a little of the guest weren't counted.", "The formation energy depends only on the difference between the two chemical potentials, and other pairs may give the same."], "on HSE06": ["Our DFT code then relaxed the perfect cell and eleven of the defect's structures in HSE06, on the same lattice. The perfect cell's atoms hardly moved. The valence-band top is the perfect cell's highest level, moved by HSE06's step from its k-point to the true top, and the gap of 2.0 eV is HSE06's by our DFT code.", "At each structure's end our DFT code searched for a lower electronic state, with the net spin free. The atoms were held in that search, so it can miss a state that is lower only once they have moved. At a charge of +3 the state that counts is that search's, with two unpaired electrons, and lies 0.71 eV below the state with no net spin from which the search began, which is part of its gain on relaxing. At a charge of −1 the state that counts is that search's, with four unpaired electrons, and lies 0.41 eV below the state with no net spin from which the search began, which is part of its gain on relaxing.", "With r²SCAN, VASP also relaxed the states that are stable or nearly so in a larger supercell, of 128 atoms whose images lie 12.8 Å apart, and corrected them likewise. That changed their energies by −0.07 eV at +1, −0.05 eV at 0 and −0.28 eV at −1. In that cell they and the perfect crystal were last relaxed with four k-points in place of one, which by itself changed their energies by up to 0.11 eV. HSE06 wasn't run in that cell, and its energies at those charges are given the same changes. A still larger cell might move a level by up to as much again, either way. Any other charge takes the change of the nearest one that was repeated. But the hybrid's state takes −0.16 eV at −1 instead, which is r²SCAN's change for another of its structures or spins.", "As the Fermi level rises through the gap, the defect's charge goes from +1 to 0, then −1. (+1/0) lies 0.76 eV above the valence-band top and 1.20 eV below the conduction-band bottom. (0/−1) lies 1.70 eV above the valence-band top and 0.27 eV below the conduction-band bottom.", "Counting from the valence-band top, the study from r²SCAN's energies, in the same gap, has (+1/0) at 1.03 eV; (0/−1) at 1.75 eV.", "At a charge of +1, with two unpaired electrons and 86% of the atoms' spin on one Cr, it has 4 P at 2.17 to 2.23 Å, where B had 4 P at 1.96 Å. At a charge of 0, with three unpaired electrons and 89% of the atoms' spin on one Cr, it has 4 P at 2.20 Å, where B had 4 P at 1.96 Å. At a charge of −1, with four unpaired electrons and 78% of the atoms' spin on one Cr, it has 4 P at 2.19 Å, where B had 4 P at 1.96 Å.", "The defect's own relaxation in HSE06 gained 0.74 eV at +3, 0.02 eV at +2, 0.00 eV at +1, 0.01 eV at 0, 0.43 eV at −1, 0.02 eV at −2 and 0.01 eV at −3.", "At a charge of +1 the defect can capture an electron from the conduction-band bottom, which frees 1.20 eV. The atoms then move, by 2.7 amu^½ Å in mass-weighted distance, and give 0.28 eV to phonons. By the forces that set off that motion, the phonons' mean energy is 39 meV. Any error in HSE06's gap passes into these energies. This isn't the light of a transition within Cr's own d or f shells, which wasn't calculated. This hybrid's light, as it's calculated here, wasn't checked against measurement. In r²SCAN a larger supercell with four k-points makes the relaxation energy 59% lower. If the defect's level is nearly degenerate, those four can hide a real Jahn–Teller distortion, and that cell's value may itself be too low. Neither cell's value is known to be right. This capture's own is the first cell's, so it and the distance, Huang–Rhys factor, barrier and emission that go with it can't be trusted. The zero-phonon line doesn't depend on it.", "Where Cr has a partly filled d or f shell, its levels are less sure, since its starting structures and spins come from semilocal functionals, and a hybrid too can misplace such a shell."], "on DD-RSH-CAM": ["Our DFT code then relaxed the perfect cell and eleven of the defect's structures in DD-RSH-CAM, on the same lattice. The perfect cell's atoms hardly moved. The valence-band top is the perfect cell's highest level, moved by DD-RSH-CAM's step from its k-point to the true top, and the gap of 2.0 eV is DD-RSH-CAM's by our DFT code. DD-RSH-CAM's share of exact exchange falls from 100% at short range to 11% at long range, which is the inverse of the crystal's electronic permittivity, and is half way between at 0.3 Å.", "At each structure's end our DFT code searched for a lower electronic state, with the net spin free. The atoms were held in that search, so it can miss a state that is lower only once they have moved. At a charge of +3 the state that counts is that search's, with two unpaired electrons, and lies 1.27 eV below the state with no net spin from which the search began, which is part of its gain on relaxing. At a charge of −1 the state that counts is that search's, with four unpaired electrons, and lies 1.03 eV below the state with no net spin from which the search began, which is part of its gain on relaxing.", "With r²SCAN, VASP also relaxed the states that are stable or nearly so in a larger supercell, of 128 atoms whose images lie 12.8 Å apart, and corrected them likewise. That changed their energies by −0.07 eV at +1, −0.05 eV at 0 and −0.28 eV at −1. In that cell they and the perfect crystal were last relaxed with four k-points in place of one, which by itself changed their energies by up to 0.11 eV. DD-RSH-CAM wasn't run in that cell, and its energies at those charges are given the same changes. A still larger cell might move a level by up to as much again, either way. Any other charge takes the change of the nearest one that was repeated. But the hybrid's state takes −0.16 eV at −1 instead, which is r²SCAN's change for another of its structures or spins.", "As the Fermi level rises through the gap, the defect's charge goes from +1 to 0, then −1. (+1/0) lies 0.69 eV above the valence-band top and 1.26 eV below the conduction-band bottom. (0/−1) lies 1.62 eV above the valence-band top and 0.33 eV below the conduction-band bottom.", "Counting from the valence-band top, the study from r²SCAN's energies, in HSE06's gap of 2.0 eV, has (+1/0) at 1.03 eV; (0/−1) at 1.75 eV. That puts (+1/0) 0.93 eV and (0/−1) 0.21 eV below HSE06's conduction-band bottom.", "At a charge of +1, with two unpaired electrons and 78% of the atoms' spin on one Cr, it has 4 P at 2.18 to 2.24 Å, where B had 4 P at 1.96 Å. At a charge of 0, with three unpaired electrons and 91% of the atoms' spin on one Cr, it has 4 P at 2.21 Å, where B had 4 P at 1.96 Å. At a charge of −1, with four unpaired electrons and 82% of the atoms' spin on one Cr, it has 4 P at 2.20 Å, where B had 4 P at 1.96 Å.", "The defect's own relaxation in DD-RSH-CAM gained 1.37 eV at +3, 0.05 eV at +2, 0.02 eV at +1, 0.03 eV at 0, 1.08 eV at −1, 0.04 eV at −2 and 0.02 eV at −3.", "At a charge of +1 the defect can capture an electron from the conduction-band bottom, which frees 1.26 eV. The atoms then move, by 3.1 amu^½ Å in mass-weighted distance, and give 0.28 eV to phonons. By the forces that set off that motion, the phonons' mean energy is 36 meV. Any error in DD-RSH-CAM's gap passes into these energies. This isn't the light of a transition within Cr's own d or f shells, which wasn't calculated. This hybrid's light, as it's calculated here, wasn't checked against measurement. In r²SCAN a larger supercell with four k-points makes the relaxation energy 59% lower. If the defect's level is nearly degenerate, those four can hide a real Jahn–Teller distortion, and that cell's value may itself be too low. Neither cell's value is known to be right. This capture's own is the first cell's, so it and the distance, Huang–Rhys factor, barrier and emission that go with it can't be trusted. The zero-phonon line doesn't depend on it.", "Where Cr has a partly filled d or f shell, its levels are less sure, since its starting structures and spins come from semilocal functionals, and a hybrid too can misplace such a shell."]}, "run_times": ["HSE06 single point, with a search for lower states, in our DFT code (54 atoms): 9 s on one H200.", "HSE06 relaxation, with a search for lower states, in our DFT code (54 atoms): 8 s on one H200.", "HSE06 band edges of the host in our DFT code (2 atoms): 10 s on 16 vCPUs (Intel Xeon).", "HSE06 relaxation, with a search for lower states, in our DFT code, 12 runs (54 atoms): 149 to 4,514 s each on 8 vCPUs (AMD EPYC, Intel Xeon).", "DD-RSH-CAM single point, with a search for lower states, in our DFT code (54 atoms): 14 s on one H200.", "DD-RSH-CAM relaxation, with a search for lower states, in our DFT code (54 atoms): 11 s on one H200.", "DD-RSH-CAM band edges of the host in our DFT code (2 atoms): 12 s on 16 vCPUs (Intel Xeon).", "DD-RSH-CAM relaxation, with a search for lower states, in our DFT code, 12 runs (54 atoms): 304 to 1,599 s each on 8 vCPUs (AMD EPYC, Intel Xeon).", "HSE06 single point, with a search for lower states, in our DFT code (54 atoms): 258 s on 8 vCPUs (Intel Xeon).", "DD-RSH-CAM single point, with a search for lower states, in our DFT code (54 atoms): 399 s on 8 vCPUs (Intel Xeon).", "HSE06 single point of a reference in our DFT code, 2 runs (2 to 12 atoms): 14 to 29 s each on 8 vCPUs (AMD EPYC).", "r²SCAN single point, with a search for lower states, in our DFT code, 4 runs (54 atoms): 20 to 149 s each on 8 vCPUs (AMD EPYC, Intel Xeon).", "r²SCAN single point of a reference in our DFT code, 2 runs (2 to 12 atoms): 7 to 8 s each on 8 vCPUs (AMD EPYC)."]}